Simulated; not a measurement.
{"formula": "Sc2TiRu2", "space_group": "Cmmm", "property": "optical response and colour of a metal", "method": {"name": "r²SCAN", "program": "dft", "known_error": "In our tests on 21 metals, its reflectance near 633 nm missed the measured one by 4 percentage points in the median, but by 19 to 28 in copper, TiN and AuAl₂, and in an earlier test by 38 in VN."}, "notes": ["The spectrum is that of independent particles, without local fields or spin–orbit coupling. The free electrons' damping isn't calculated, but taken as 0.1 eV. The transitions between bands are smeared by 0.1 eV, and their lifetimes, which would smooth peaks and dips, are left out.", "A reflectance is a flat surface's at normal incidence, and the colour is that of its mirror reflection in daylight. They and ε are means over polarisations. The film is free-standing and has that mean ε, and the sunlight is AM1.5G. The sphere is far smaller than the wavelength, and a value for a range is a mean over photon energy. The dip is the lowest clear local minimum from 390 to 750 nm, and its place is only rough.", "The lowest plasmon is taken as the first energy at which ε₁ rises through zero with an ε₂ under 2, or under 5 if that zero is sharp. The strongest peak of energy loss can lie far higher. Over 8 eV ε₁ often grazes zero, so the plasmon can be many eV wide, and another zero could have counted. Its energy hasn't been tested against measurement."], "structure": {"cell": {"a": 3.11, "b": 19.068, "c": 3.089}, "sites": [["Sc", "4i", 0, 0.1645, 0], ["Ti", "2a", 0, 0, 0], ["Ru", "4j", 0, 0.4204, 0.5]], "relaxed_in": "r²SCAN", "starting_structure": "a calculated one from the Alexandria database"}, "values": {"unscreened_plasma_energy_of_free_electrons_eV": 3.93, "least_unscreened_plasma_energy_over_polarisations_eV": 3.46, "polarisation_of_plasmon_and_onset": "along b", "lowest_plasmon_eV": 11.04, "interband_onset_eV": null, "reflectance_percent": {"450 nm": 49, "550 nm": 52, "633 nm": 53, "650 nm": 53}, "permittivity_at_633_nm": {"ε1": 9.4, "ε2": 28}, "dip_in_reflectance": {"wavelength_nm": 460, "reflectance_percent": 49}, "interband_ε2": {"0.5 eV": 25, "0.75 eV": 17, "1 eV": 18, "1.25 eV": 19, "1.5 eV": 18, "2 eV": 27, "3 eV": 21, "5 eV": 11}, "colour_CIELAB": {"L*": 77, "a*": 0, "b*": 2, "C*": 2}, "sunlight_absorbed_by_an_opaque_piece_percent": 47, "daylight_through_a_10_nm_film_percent": 18, "width_of_hyperbolic_range_eV": 0.0, "absorption_of_a_small_sphere_in_water_um2_per_um3": {"400 to 700 nm": 9.8, "700 to 1350 nm": 4.8}, "mean_interband_ε2_from_800_to_2500_nm": 18}, "ground_state": {"method": "r²SCAN", "program": "dft", "energy_above_hull_meV_per_atom": 88, "magnetic_order": "none"}, "notes_on_the_results": {"notes": ["The free electrons' plasma energy is 3.93 eV (3.7 along a, 4.5 along b and 3.5 along c). The plasmon is given for light polarised along b, where the crystal conducts best. That polarisation's ε₁ first rises through zero at 1.45 eV, but with an ε₂ of 13 that is too damped to count as a plasmon. The lowest zero that is sharp, or has little loss, is the plasmon at 11.04 eV.", "Up to 8 eV, the mean ε₂ of the transitions between bands has local peaks of 29 at 1.9 eV and 23 at 3.2 eV. For light polarised along b, the ε₂ of the transitions between bands is already over 1 at 0.3 eV, the lowest energy that is looked at, so no onset is given. A clear window, in which it stays under 1 just above the plasmon, is looked for only where the plasmon lies under 5 eV.", "At 633 nm, by axis, ε is 9.5 + 33i along a, 8.8 + 14i along b and 9.9 + 37i along c. Depending on the polarisation, it reflects 58% along a, 42% along b and 60% along c, a contrast of 18 points.", "The absorption of a small sphere of it in water has no strong, clear peak between 0.5 and 5 eV, but rises to 46 μm² per μm³ by 5 eV. The sphere's plasmon needs ε₁ near −3.5 and a small ε₂.", "From 0.65 eV to 1.44 eV, ε₁ is negative for one polarisation and positive for another, and that is the widest of several such stretches. But to count as hyperbolic it has to be larger in size than ε₂ in both, and no such range is 0.05 eV wide. Within that stretch it comes nearest at 0.77 eV, where ε is 5.4 + 18i along a, −25 + 29i along b and 10 + 11i along c."]}, "run_times": {"this_property": ["r²SCAN single point with independent-particle optics (5 atoms, 630 k-points, 315-point k-mesh for the optics, 88 bands, k·p interpolation between the k-points): 94 s on 4 vCPUs (Intel Xeon)."]}}